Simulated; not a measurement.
{"formula": "W5Si3", "space_group": "I4/mcm", "property": "a calculation that gave no result", "of": {"calculation": "the Boltzmann equation for a metal", "settings": {"spin-orbit": false, "functional": "r2SCAN"}}, "method": {"name": "An attempt at harmonic phonons and their coupling to the electrons by linear response in r²SCAN, without spin–orbit coupling, and then at the Boltzmann equation", "program": "dft"}, "structure": {"cell": {"a": 9.618, "c": 4.941}, "sites": [["W", "4b", 0, 0.5, 0.25], ["W", "16k", 0.0755, 0.2236, 0], ["Si", "4a", 0, 0, 0.25], ["Si", "8h", 0.1678, 0.6678, 0]], "relaxed_in": "r²SCAN", "starting_structure": "a calculated one from the Materials Project"}, "ground_state": {"method": "r²SCAN", "program": "dft", "energy_above_hull_meV_per_atom": 20, "magnetic_order": "none"}, "notes_on_the_results": {"notes": ["It was stopped before it finished."]}, "run_times": {"this_calculation": ["r²SCAN single point, 2 runs (16 atoms): 5 s (45 k-points) and 16 s (375 k-points) on 4 vCPUs.", "r²SCAN relaxation (16 atoms, 160 k-points, 4 steps): 24 s on 4 vCPUs (Intel Xeon Platinum 8259CL).", "r²SCAN DFPT electron–phonon coupling with its ground state, Boltzmann resistivity and Eliashberg equations, unfinished (16 atoms, 6×6×6 k-mesh, 3×3×3 q-mesh): 20 h on 60 vCPUs (Intel Xeon).", "Together these used 1200 vCPU-hours."]}}